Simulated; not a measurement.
{"fragment": "Al(CH3)2Cl", "formula": "AlC2H6Cl", "covered_by": "CH3*, 12 in the cell, or 8.8 a nm²", "face": "γ-TiAl(110)", "about": "Part of a network of reactions for the thermal atomic layer deposition of TiAl on itself. The slab was cut from the crystal at rev-vdW-DF2's lattice (a = 2.808, c = 4.064 Å), and is 8.4 Å thick, with its lowest 57% of atoms held and Al outermost. Its indices are those of the usual four-atom cell, whose a is √2 times that one. In rev-vdW-DF2 it had the lowest surface energy, by only 1 to 3%, of 8 endings of 5 low-index faces that aren't polar, each in its smallest cell, at chemical potentials midway between those of the film's equilibria with its two neighbouring solids. In rev-vdW-DF2's tests of this slab with Cl, CO and an adatom, a finer k-mesh than the energies' moved an energy of adsorption by up to 0.02 eV (1.3%), a wider cell (where the site was the same) by 0.02 eV (1.4%), and more held layers by 0.09 eV (6.0%), where the percentages are of those energies' mean size. The film is taken to be this form of the crystal, though it may grow in another, or be amorphous. The clean slab has no moment in rev-vdW-DF2, but r²SCAN+rVV10 has a magnetic state that is 5 meV an atom lower, which isn't used.", "method": "Plane-wave PAW DFT in our DFT code. rev-vdW-DF2 made the structures and vibrations, from starts that learned potentials proposed, and r²SCAN+rVV10, optB88-vdW and RPBE are single points on those structures. optB88-vdW is close kin to rev-vdW-DF2, so their agreement shows little. RPBE has no dispersion, so it binds large fragments too weakly, to the slab and to each other. A star marks what is adsorbed. Energies are electronic, with no zero-point energy unless they say so. PET-MAD ran with D3 dispersion. The slab is Al48Ti36, with its lowest 48 atoms held, in a cell of 1.37 nm² by 30 Å, with a dipole correction. Its k-mesh is 2×2 shifted for structures and 3×3 for energies, which are extrapolated from a Gaussian smearing of 0.2 eV. Each energy had a search for lower electronic states. rev-vdW-DF2's also tested for a magnet, and the other methods have spin only where it found one. In a bond or a structure the slab's atoms are marked (s) and the layer's (l), and z is from the slab's highest atom under the layer alone. Atoms count as bonded within 1.22 times the sum of their covalent radii plus 0.1 Å, and hollows of different stacking aren't told apart. Wavenumbers are with the slab held still, so by the reduced mass the stretch of a bond to one of its atoms is too low, by up to about half where that atom is much the lighter. The layer is held still too, so the stretch of a heavy atom's bond to one of its light atoms can be several times too low. The layer's copies are spectators, and whatever the equation names is added to them. Every structure has that same count, which stay whole on the slab but are arranged anew, and its energy is taken against the layer alone, as its own search arranged it, which needn't be the lowest way. What is added can squeeze the spectators into the rest of a small cell, which can cost more than on a wide face at this coverage. Only a metal atom that is added, bare or in a complex, may bond to spectators, and not if one of its ligands is their like. Any other bond to one counts as another species, and so as another step. Whether such a layer would form, or last at a process's temperature, isn't tested here.", "the_layer_alone_in_rev-vdW-DF2": {"copies_by_their_bonds": {"C to 1 Al": 10, "C to 1 Al and 2 Ti; H to 1 Ti (×2)": 2}, "it_rebuilds_the_face": "It moves atoms of the slab by up to about 1.5 Å."}, "known_errors": ["Against 9 binding energies of H, O and small molecules on Ru, Rh and Ir, derived from measurements, the mean absolute error was 0.33 eV (29% of the mean size) in rev-vdW-DF2, 0.49 (43%) in r²SCAN+rVV10, 0.33 (29%) in optB88-vdW and 0.29 (25%) in RPBE. In rev-vdW-DF2, all of them were too strong. RPBE's error is mostly that of NH₃ and two alkanes, which it binds too weakly or not at all. In rev-vdW-DF2, 7 differences between them of over 0.2 eV (0.61 on average) were 25% off, and 100% had the right sign. So rev-vdW-DF2 missed our pass mark (0.2 eV and 25%, with differences under 50% off and 85% right in sign). Trends between faces are barely tested. No measured case had a halogen, a precursor or a large ligand, or was on Mo or a compound.", "In all 26 whole reactions that were checked against tabulated enthalpies (of metal halides, carbonyls and RuO₄), all four methods put the way from the gaseous precursor to the film too far uphill, by a mean 1.6 to 1.9 eV a molecule (47% to 57% of the mean size). Their spread doesn't show this error, and how it's shared among the steps is unknown.", "That check is of clean faces. Among spectators only two values were checked, water's binding among O on Ru and CO's barrier to burning among O on Rh (with 0.44 of a layer, against the measured 0.5), and the mean absolute error was 0.18 eV (20% of the mean size) in rev-vdW-DF2, 0.33 (37%) in r²SCAN+rVV10, 0.18 (21%) in optB88-vdW and 0.27 (30%) in RPBE. These are too few for a pass.", "A lower arrangement may exist. A fragment that is no step's reactant has seldom had such a start.", "Of 161 random states and tops on covered faces, a search twice as long from another seed found one lower by over 0.1 eV for 29 (18%), by 1.12 eV at most, and only a higher one for 25. It found one for 1 of the 2 that had none.", "In 14 random cases with no spin in the narrower cells, VASP's r²SCAN+rVV10 gave the saddles' heights over their two ends within 0.008 eV of this program's on average (1.0% of their mean size), and 0.04 eV at worst."], "search": "The learned potential PET-MAD relaxed 112 starts, and then 144 changes to the lowest. The starts brought the free molecule down onto the layer or into a hole in it, or took its poses from the clean face, so a lower form may lie behind a barrier. Some were set aside, as it bonded to a spectator (36 starts); two spectators came within bonding distance (36 starts); one of the slab's atoms left its site (8 starts); a spectator broke up (2 starts); it broke up (1 start). Another learned potential relaxed the lowest again. DFT relaxed 6 of the proposed structures.", "reaction": "Al(CH3)2Cl(g) → Al(CH3)2Cl*", "its_energy_eV": {"covered": {"r²SCAN+rVV10": -0.54, "optB88-vdW": -0.35, "RPBE": 1.49, "signs": "differ, but only by RPBE's"}, "clean": {"rev-vdW-DF2": -1.3, "r²SCAN+rVV10": -1.48, "optB88-vdW": -1.29, "RPBE": -0.5}}, "rise_from_the_clean_face_eV": {"r²SCAN+rVV10": 0.94, "optB88-vdW": 0.94, "RPBE": 2.0, "signs": "agree"}, "in_rev-vdW-DF2": {"bonded": "Al to 4 Al and 1 Ti; Cl to 1 Al", "bonded_on_the_clean_face": "Al to 4 Al and 1 Ti; C to 1 Al; Cl to 1 Al", "bonds_to_the_slab_Å": {"Al1–Al(s)": [3.01, 3.02, 3.03, 3.03], "Al1–Ti(s)": [3.04], "Cl10–Al(s)": [2.35]}, "own_bonds_Å": {"Al1–C2": 2.0, "Al1–C6": 2.01, "Al1–Cl10": 2.38}, "bader_charge_e": -0.59, "bader_charges_e": {"Al1": 1.73, "C2": -0.68, "C6": -0.69, "Cl10": -0.87}, "work_function_eV": {"the_layer_alone": 4.32, "with_it": 4.47}, "to_the_nearest_spectators_Å": ["H7–H(l) 1.97", "H4–H(l) 2.05", "H5–H(l) 2.08"], "structure_Å": "Al1 0.00 0.00 1.04; C2 -0.97 1.39 2.12; H3 -0.65 1.16 3.16; H4 -0.75 2.45 1.95; H5 -2.06 1.26 2.12; C6 1.33 -0.95 2.21; H7 2.40 -0.75 2.11; H8 1.05 -0.59 3.22; H9 1.17 -2.03 2.21; Cl10 -1.72 -1.56 1.57; Ti(s) 0.08 0.05 -1.99; Al(s) 2.01 -1.30 -0.78; Al(s) -1.97 -1.42 -0.76; Al(s) 2.07 1.51 -0.57; Al(s) -1.90 1.42 -0.83; H(l) 3.79 -1.32 0.82; H(l) -1.49 4.35 2.13; H(l) -3.67 1.39 0.80"}, "notes": ["Al(CH3)2Cl* is bound differently on the clean face (Al to 4 Al and 1 Ti; C to 1 Al; Cl to 1 Al), so the two faces' values are of unlike states."], "doubts": ["Some of these results are doubtful; see the notes after them."], "notes_on_the_results": {"doubts": ["Al(CH3)2Cl*, with the layer, moves an atom of the slab by about 1.67 Å, so it doesn't simply lie on the face as that was cut.", "In rev-vdW-DF2 1 of 6 starts of Al(CH3)2Cl* didn't stay as they were. The lowest of those bonded to a spectator, or changed or pushed off one, 0.52 eV above the given state.", "The layer itself may not last. In rev-vdW-DF2 a structure of it in which one of the slab's atoms left its site lay 0.18 eV lower, and was set aside."]}, "run_times": ["a search for a fragment's layers with the learned potential PET-MAD (172 atoms): 9,040 s on 16 vCPUs (AMD EPYC).", "anneals by molecular dynamics, and relaxations with a learned potential, and not DFT (132 atoms): 129 s on one shared H100.", "relaxations with a learned potential, and not DFT, 2 runs (132 to 142 atoms): 1 to 3 s each on one shared H100.", "rev-vdW-DF2 relaxation of a slab in our DFT code, 11 runs (132 to 142 atoms): 113 to 544 s each on 16 vCPUs (AMD EPYC, Intel Xeon).", "rev-vdW-DF2 single point on a slab in our DFT code, with a search for lower electronic states, 8 runs (132 to 142 atoms): 39 to 1,234 s each on 16 vCPUs (AMD EPYC, Intel Xeon).", "a search for a fragment's poses with the learned potential PET-MAD (94 atoms): 450 s on 16 vCPUs (AMD EPYC).", "a search for a fragment's poses among spectators with the learned potential PET-MAD (142 atoms): 3,560 s on 16 vCPUs (Intel Xeon).", "r²SCAN+rVV10 single point on a slab in our DFT code, with a search for lower electronic states, 4 runs (132 to 142 atoms): 172 to 301 s each on 16 vCPUs (AMD EPYC, Intel Xeon).", "optB88-vdW single point on a slab in our DFT code, with a search for lower electronic states, 4 runs (132 to 142 atoms): 81 to 169 s each on 16 vCPUs (AMD EPYC, Intel Xeon).", "RPBE single point on a slab in our DFT code, with a search for lower electronic states, 4 runs (132 to 142 atoms): 47 to 90 s each on 16 vCPUs (AMD EPYC, Intel Xeon).", "rev-vdW-DF2 force constants of an adsorbate by finite differences in our DFT code, 2 runs (142 atoms): 843 to 2,130 s each on 16 vCPUs (Intel Xeon).", "rev-vdW-DF2 relaxation with a molecule's height held in our DFT code, with the learned potential PET-MAD choosing the steps, 2 runs (142 atoms): 276 to 355 s each on 16 vCPUs (AMD EPYC, Intel Xeon)."]}